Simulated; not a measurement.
{"formula": "Rb3Na2PuF9", "space_group": "P-3m1", "property": "relaxed structure and formation energy", "method": {"name": "r²SCAN", "program": "dft", "known_error": "On compounds of Pa to Cm in our tests, with or without rVV10, it missed over 50 measured formation enthalpies by 0.07 to 0.08 eV per atom and 147 volumes by 2.2% on average."}, "notes": ["A learned potential took the relaxation's first steps, and DFT finished it. No distortion of lower symmetry was looked for, except any that an order of spins or orbitals brings, so the crystal may be unstable against one.", "The values with spin–orbit coupling rest on a further run, with no atom moved and the spins started along c. All the others leave it out. With Pa to Cm we haven't tested the coupling's effect on the formation energy against measurement, and it can differ much between functionals and between programs.", "The hull is built from a list of measured and predicted phases of these elements, in the same method. Most of those were relaxed by a learned potential and then loosely by DFT, which in a few left the potential's cell as it was.", "In our tests the cohesive energies of Th to Cm missed by up to 1 eV per atom.", "The density takes Pu's mass number as 244.", "A label such as Rb1 counts that element's sites, in the structure's order.", "The formation energy is relative to bcc Rb, bcc Na, distorted δ-Pu (not its usual form, antiferromagnetic in r²SCAN, unlike the real metal) and F₂ molecules.", "Our list of phases has no other structure of this formula, so none was compared.", "A partly filled 5f shell has several states in r²SCAN, and a calculation can end in one that is up to 0.1 eV per atom above the lowest, with another gap and another ranking of the magnetic orders.", "The moments on plutonium are the spins alone, without the orbital moment, which opposes the spin and is usually as large or larger. The real moments on plutonium, and their order, may be quite different, or they may vanish.", "Plutonium has no stable isotope, so this crystal is radioactive.", "r²SCAN can choose the wrong magnetic order, or give one to a crystal that really has none."], "caution": "Some of these results are doubtful; see the notes after them.", "values": {"formation_energy_eV_per_atom": -3.264, "energy_above_hull_meV_per_atom": 51, "cohesive_energy_eV_per_atom": 4.3, "band_gap_eV": 1.46, "gap_is_direct": false, "least_direct_gap_eV": 1.47, "density_g_per_cm3": 4.44, "volume_Å3_per_atom": 17.87, "magnetic_order": "ferromagnetic", "kind_of_order_is_decided_in_this_method": false, "net_moment_μB_per_formula_unit": 4.0, "formation_energy_with_spin_orbit_eV_per_atom": -3.276, "band_gap_with_spin_orbit_eV": 1.51, "dimensions_of_bonding": 3, "is_polar": false, "nearest_neighbours_Å": {"Pu–F": 2.16, "Na–F": 2.2, "Rb–F": 2.69}, "neighbours": {"Rb1": "12 F (6 at 3.09 and 6 at 3.21 Å) [RbF₁₂ cuboctahedron]", "Rb2": "9 F (3 at 2.69 and 6 at 3.17 Å)", "Na": "6 F (3 at 2.20 and 3 at 2.36 Å) [NaF₆ octahedron]", "Pu": "6 F at 2.16 Å [PuF₆ octahedron, angles 86 to 94°]", "F1": "2 Na at 2.20 Å (180° apart) and 4 Rb (2 at 2.69 and 2 at 3.09 Å)", "F2": "1 Pu at 2.16 Å, 1 Na at 2.36 Å and 3 Rb (2 at 3.17 and 1 at 3.21 Å)"}, "shortest_distances_of_other_pairs_Å": {"Rb–Na": 3.29}, "lowest_mixture_of_other_formulas": [{"formula": "Rb3PuF7", "space_group": "Cm", "share_of_atoms": 0.733, "formation_energy_eV_per_atom": -3.447, "structure_is_from": "Alexandria"}, {"formula": "NaF", "space_group": "Fm-3m", "share_of_atoms": 0.267, "formation_energy_eV_per_atom": -2.951, "structure_is_from": "the Materials Project"}], "energy_above_that_mixture_meV_per_atom": 51}, "structure": {"cell": {"a": 6.185, "c": 8.093}, "sites": [["Rb", "1a", 0, 0, 0], ["Rb", "2d", "1/3", "2/3", 0.2488], ["Na", "2d", "1/3", "2/3", 0.8417], ["Pu", "1b", 0, 0, 0.5], ["F", "3e", 0.5, 0, 0], ["F", "6i", 0.1589, 0.8411, 0.6635]], "relaxed_in": "r²SCAN", "before_relaxation": {"source": "a calculated one from the Alexandria database", "space_group": "P-3m1", "cell": {"a": 6.34, "c": 8.138}, "sites": [["Rb", "1a", 0, 0, 0], ["Rb", "2d", "1/3", "2/3", 0.2508], ["Na", "2d", "1/3", "2/3", 0.8411], ["Pu", "1b", 0, 0, 0.5], ["F", "3e", 0.5, 0, 0], ["F", "6i", 0.1582, 0.8418, 0.6572]]}}, "notes_on_the_results": {"notes": ["The lowest orders that were compared lie within 1 meV per magnetic atom of each other, so in this method the crystal would order only below about 10 K, if at all, unless other pairs of spins couple more strongly.", "Through its 6 F, Na shares corners with 3 Na (Na–F–Na 180°) and 3 Pu. Through its 6 F, Pu shares corners with 6 Na. That count leaves out Rb.", "The magnetic order is undecided, since the lowest states are too close to rank with confidence.", "The band gap is indirect, from H to A. Both edges of the gap belong to the majority spin. The least direct gap within one spin lies at Γ. r²SCAN puts the filled 5f levels of plutonium too high and the empty ones too low, so the real gap may be much wider than r²SCAN's, as it was by 1.5 to 2 eV in our tests of three dioxides."]}, "run_times": {"relaxation_and_ground_state": ["The learned potential PET-OMat, first guess at the structure, which DFT may not use (15 atoms): 8 s on 4 vCPUs (Intel Xeon).", "r²SCAN single point, 4 runs (15 atoms, spin-polarised): from 21 s (36 k-points, light settings) to 2.4 min (144 k-points) on 4 vCPUs (Intel Xeon), summing to 3.6 min.", "r²SCAN single point, 4 runs (30 atoms, spin-polarised): from 20 s (32 k-points, light settings) to 2.1 min (72 k-points) on 16 vCPUs (Intel Xeon), summing to 3.3 min.", "r²SCAN relaxation (15 atoms, 36 k-points, spin-polarised, 6 steps): 39 s on 16 vCPUs (Intel Xeon).", "r²SCAN single point with band energies, 2 runs (15 atoms, 144 k-points, spin-polarised): 32 s (bands at 47 k-points) and 38 s (bands at 27 k-points) on 16 vCPUs (Intel Xeon).", "r²SCAN single point with band energies (15 atoms, 36 k-points, bands at 12 k-points, spin-polarised): 38 s on 4 vCPUs (Intel Xeon).", "r²SCAN+SOC single point with band energies (15 atoms, 36 k-points, bands at 12 k-points): 47 s on 16 vCPUs (Intel Xeon).", "Together these used 1.9 vCPU-hours."]}}